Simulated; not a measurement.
{"formula": "Y3As2P", "space_group": "Fddd", "property": "plasma frequency and Fermi velocity", "method": {"name": "r²SCAN", "program": "The DFT code and BoltzTraP2 26.3.1", "known_error": "In our tests on 28 metals, its plasma frequencies missed the measured ones by 13% in the median and were mostly too high, most of all in the magnets Fe and FeSn, at 1.7 and 2.6 times the measured."}, "notes": ["The sums over the Fermi surface are at 300 K, without spin–orbit coupling. The plasma frequency is Drude's, unscreened. All electrons are taken to have one mean free path λ, which isn't calculated. Correlations that make electrons heavier are left out."], "caution": "Some of these results are doubtful; see the notes after them.", "values": {"plasma_frequency_eV": 1.65, "rms_fermi_velocity_1e5_m_per_s": 5.75, "resistivity_times_mean_free_path_1e-16_ohm_m2": 108, "lowest_plasma_frequency_eV": 1.61, "highest_plasma_frequency_eV": 1.73, "resistivity_times_mean_free_path_along_best_axis_1e-16_ohm_m2": 99.6, "resistivity_times_mean_free_path_along_worst_axis_1e-16_ohm_m2": 112}, "structure": {"origin_choice": 2, "cell": {"a": 8.17, "b": 11.557, "c": 24.508}, "sites": [["Y", "16e", 0.3704, 0.125, 0.125], ["Y", "32h", 0.1228, 0.3728, 0.2093], ["As", "16g", 0.125, 0.125, 0.3753], ["As", "16g", 0.125, 0.125, 0.542], ["P", "16g", 0.125, 0.125, 0.0417]], "relaxed_in": "r²SCAN", "starting_structure": "a calculated one from the Alexandria database"}, "ground_state": {"method": "r²SCAN", "program": "dft", "energy_above_hull_meV_per_atom": 3, "magnetic_order": "none"}, "notes_on_the_results": {"notes": ["The plasma frequency is 1.73 eV along b, 1.61 along a and 1.61 along c, with a root mean square of 1.65. On their own k-mesh, these sums have 0.076 states per eV and atom at the Fermi level.", "The resistivity times λ is 99.6 × 10⁻¹⁶ Ω m² along b, 112 along a and 112 along c, with a harmonic mean of 108.", "These figures aren't quite converged: between the two densest k-meshes that were used, the lowest, the middle and the highest plasma frequency differ by 0.08, 0.08 and 0.02 eV, and their root mean square by 4%.", "A check of the slopes at some points suggests that the interpolation makes the plasma frequency about 5% too low."]}, "run_times": {"this_property": ["r²SCAN single point with band energies, 25 runs (24 atoms, 96 k-points): from 25 s (bands at 30 k-points) to 4.5 min (bands at 965 k-points) on 16 vCPUs (Intel Xeon), summing to 70 min.", "BoltzTraP2, band interpolation and Boltzmann transport, 5 runs (24 atoms): from 2 s (6 bands, 30 irreducible k-points) to 12 s (7 bands, 1,151 irreducible k-points) on 4 vCPUs (AMD EPYC), summing to 23 s.", "BoltzTraP2, band interpolation and Boltzmann transport, 2 runs (24 atoms, 7 bands): 32 s (3,312 irreducible k-points) and 4.5 min (8,685 irreducible k-points) on 32 vCPUs (AMD EPYC).", "Together these used 21 vCPU-hours."]}}